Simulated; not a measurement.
{"material": "amorphous Ni₅₂Ir₃₉Ta₉", "nominal_atomic_percent": {"Ir": 39.0, "Ni": 52.0, "Ta": 9.0}, "how_its_cells_were_made": "The learned potential PET-MAD-S 1.6 cooled 6 melts of about 100 atoms (starting temperature 2000 to 2500 K) at 17 to 58 K/ps, with its pressure corrected to DFT's, to 45% of their starting temperature, and then to 300 K in a few ps. VASP, in r²SCAN at one k-point, without spin, then relaxed each glass's atoms and volume at 0 K. So fast a quench leaves more disorder than a real glass has, and the composition may really crystallise or unmix.", "cell": "Number 2 of 4. One cell's values scatter about the glass's.", "atoms_in_the_cell": {"Ir": 39, "Ni": 52, "Ta": 9}, "structure": {"method": "A learned potential's quench, relaxed in r²SCAN by VASP.", "cubic_cell_side_angstrom": 10.899, "positions_angstrom": {"Ir": [[2.7, 1.47, 0.56], [9.67, 0.12, 9.11], [5.26, 1.02, 0.65], [3.43, 0.83, 4.5], [4.55, 4.61, 2.98], [5.78, 9.24, 9.87], [10.05, 2.01, 6.3], [6.7, 10.35, 7.6], [1.42, 0.97, 2.73], [1.91, 9.36, 8.77], [9.18, 10.43, 6.63], [10.64, 6.75, 3.66], [4.41, 8.42, 1.25], [8.25, 10.03, 2.85], [4.12, 6.66, 5.06], [7.05, 7.58, 0.67], [0.11, 6.74, 6.44], [0.67, 6.94, 9.23], [4.67, 5.65, 7.49], [10.3, 2.58, 3.48], [5.44, 2.59, 4.6], [2.59, 1.17, 8.85], [5.1, 8.26, 7.03], [8.35, 3.66, 5.23], [3.65, 9.14, 4.05], [1.31, 4.74, 7.82], [7.38, 5.02, 3.21], [2.71, 9.97, 6.33], [5.22, 1.82, 9.04], [8.29, 4.6, 9.74], [9.1, 6.58, 8.2], [1.76, 2.43, 6.66], [8.8, 3.49, 1.58], [2.06, 7.98, 2.45], [7.3, 0.46, 9.9], [6.49, 7.5, 4.97], [4.93, 6.12, 0.08], [2.09, 5.49, 3.71], [7.21, 1.35, 5.95]], "Ni": [[4.09, 1.52, 6.78], [9.7, 0.32, 4.37], [9.33, 2.14, 10.46], [0.33, 6.8, 0.89], [1.4, 10.01, 1.2], [5.71, 4.34, 9.24], [3.64, 10.63, 2.12], [5.65, 6.74, 2.63], [10.18, 0.3, 1.75], [9.06, 5.97, 1.55], [1.92, 2.91, 4.12], [8.77, 9.85, 0.36], [9.74, 4.3, 7.5], [1.78, 7.73, 4.88], [5.87, 0.49, 3.19], [6.06, 5.02, 5.33], [2.26, 3.59, 1.86], [6.85, 4.94, 0.8], [5.79, 3.19, 7.02], [0.64, 0.72, 10.39], [9.33, 8.66, 4.75], [8.07, 7.53, 3.05], [0.13, 4.71, 2.2], [4.02, 2.16, 2.57], [5.94, 9.04, 3.22], [5.15, 10.46, 5.67], [2.96, 5.52, 9.5], [7.85, 1.1, 1.36], [10.88, 9.16, 10.44], [1.03, 0.58, 5.11], [7.93, 1.75, 3.6], [0.08, 2.42, 8.65], [7.31, 9.89, 5.1], [10.37, 8.8, 8.08], [4.26, 10.38, 8.22], [8.18, 9.0, 9.13], [7.36, 4.91, 7.39], [6.3, 2.92, 2.17], [3.49, 10.19, 10.53], [7.84, 8.25, 6.89], [9.25, 7.37, 10.54], [0.67, 0.21, 7.48], [0.27, 2.56, 1.06], [3.52, 3.5, 8.22], [10.0, 8.52, 1.89], [0.45, 9.64, 3.52], [6.93, 2.76, 10.69], [0.37, 9.27, 5.91], [2.17, 8.12, 10.89], [1.9, 3.37, 10.11], [6.51, 9.94, 1.18], [3.91, 7.75, 9.36]], "Ta": [[6.59, 6.9, 8.93], [2.6, 5.85, 1.11], [4.39, 3.51, 0.26], [0.19, 4.37, 5.22], [10.73, 4.69, 10.35], [2.58, 7.26, 7.27], [8.1, 2.39, 8.19], [8.61, 6.19, 5.38], [3.55, 4.12, 5.59]]}}, "density": {"method": "The volume that VASP's r²SCAN gave after the learned potential's quench.", "known_error": "Against 31 measured amorphous metals it was 3% high on average, and its root-mean-square error in a change was 9%.", "g_per_cm3": 15.6}, "resistivity": {"method": "Calculated by the Kubo–Greenwood formula, in r²SCAN without spin, by our plane-wave PAW DFT code, at 500 eV on a shifted 3×3×3 mesh. The formula's delta function is broadened to a half-width of 0.1 eV at 1/e of its height. The conductivity is averaged over the axes. The structure is VASP's relaxed one, with no thermal motion, so the temperature enters only by the Fermi function. Spin–orbit coupling, localisation beyond the cell, and a real sample's impurities, voids and surfaces are left out.", "known_error": "It narrowly missed our bar on 93 measured amorphous metals with under 40% of Mn, Fe and Co. It was about 10% low on average, and the root-mean-square error of the logarithm was 26% (32% among films), against 53% for one constant. By a split made afterwards, the 71 that are based on transition metals give 21% against 28%, with 83% of clearly different pairs in the right order, where our bar is 85%. All ten that measure over 300 µΩ cm came out at 0.4 to 0.7 of that. Only one of the 93 held nitrogen, and none was a boride or phosphide of an early transition metal.", "cautions": ["Some of these results are doubtful; see the notes after them."], "at_300_k_microohm_cm": 105.0, "at_other_broadenings_microohm_cm": {"0.05 eV": 105.0, "0.2 eV": 102.0, "0.4 eV": 98.3}, "notes_on_the_results": {"cautions": ["In this cell, Bragg reflections are stronger than in most of our glasses, and such partial order can lower the resistivity.", "Among the checked alloys that were calculated at 100 to 200 µΩ cm, one constant did as well as this method (22%), so a small difference from another such alloy may not be real."]}}, "density_of_states": {"method": "Our sums over the same levels, in r²SCAN without spin, by our plane-wave PAW DFT code, each broadened by exp(−x²/s²) with s = 0.15 eV, and counting both spins.", "known_error": "It wasn't checked against measurements. A measured Sommerfeld coefficient is larger than the bare one, by the electrons' coupling to vibrations and spins.", "at_the_fermi_level_per_ev_and_atom": 1.2}, "run_times": ["r²SCAN ground state and Kubo–Greenwood sums in our DFT code (100 atoms): 281 s on 16 vCPUs (AMD EPYC)."]}